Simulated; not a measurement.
{"property": "XPS core-level shifts at a defect", "host": "4H-SiC", "formula": "SiC", "space_group": "P6_3mc", "defect": "Ga on a site of Si next to O on a site of C", "symbol": "Ga_Si–O_C(+1)", "charge": 1, "series": ["Core-level shifts of Ga in 4H-SiC", "Core-level shifts of O in 4H-SiC", "Core-level shifts of the host's atoms around a guest on a site of Si next to O on a site of C in 4H-SiC"], "method": "Every value is calculated by DFT, and not measured, in the plane-wave PAW program VASP 6.6.1. The cell has 160 sites, on a lattice from r²SCAN in our DFT code, with one mean-value k-point, a cutoff of 410 eV, a finer grid for the density than usual and the PAW files C, Ga_d_GW, O and Si_GW. The start is the lowest state of this charge in an earlier search of many sites, shapes and spins, in r²SCAN and HSE06. Its relaxation is in the meta-GGA r²SCAN, as a closed shell. That state's bonds, charges and core levels are used to choose at most three atoms, within 5.5 Å of the defect. On that structure, r²SCAN, the screened hybrid HSE06 and the GGA PBEsol give each one's binding energy as the difference of two total energies (ΔSCF), without and with a whole core hole. Its electron leaves the cell, the valence electrons relax, and the atoms and the other core electrons are held. The hole has no spin, and there is no spin–orbit coupling. Such an energy holds a constant of the PAW file, so only its shift is given, from a reference in the same supercell. Our own code aligns each cell with the perfect one by its far atoms' core levels, and takes out the potential of a charged defect's images, as Kumagai and Oba's point charges (Phys. Rev. B 89, 195205) in the crystal's calculated static permittivity. Bader charges are from critic2, with the smooth valence density summed in the whole density's basins, so they can differ from all-electron ones. The warm-ups start from neutral atoms' density, which in a charged cell draws a harmless warning from VASP's mixer (BRMIX).", "definitions": "A positive shift is to a higher binding energy. It's that between two peaks of one sample, with one Fermi level, in the limit of few defects. A defect that moves the Fermi level also moves all the peaks together, which isn't counted. A charged defect's own potential is counted, with no screening by free carriers or by a nearby defect of the other sign. The initial-state part is from the Kohn–Sham core level in the ground state, and the screening part is the rest, which is negative where the electrons screen the hole better than at the reference. The final state is the one that an SCF with a closed shell reached, and there are no satellites, widths or intensities. Few atoms lie beside a dilute defect, so a shift doesn't show that its peak could be seen. A small v is a vacancy.", "lab_check": "This method missed its lab check, whose mark was a mean miss of 25%. On 36 shifts of a host's atom with one or two known bonds changed, r²SCAN's mean miss was 0.63 eV, or 56% of the measured shifts' mean size (59% in HSE06 and 52% in PBEsol). Of the 34 that were measured at 0.3 eV or more, it gave 33 the right sign and 1 almost no shift, but it gave the smaller shift of Si–H in silicon the wrong sign. All are lines of O, C, Si, Ge or As, so no metal's line was checked, and none was measured at a lone defect in a bulk crystal. They are of the same bond at a surface, at an interface or in a film, where its strain, screening and charge differ. Our shift was too large in 13 of the 14 where our defect was charged (mostly O–H), and too small in 15 of the 22 where it was neutral. On 6 shifts between two forms of a guest, mostly in heavily doped or implanted samples, r²SCAN's mean miss was 2.55 eV (89%), with every sign right. Most of that miss is from two shifts in SiO₂ between forms of opposite charge, which it made about 2.5 times too large.", "known_error": "In our tests in r²SCAN, a cell about twice as large moved 35 shifts at 16 charged defects by a mean 0.02 eV (1.5% of their mean size) and at most 0.08, and 12 shifts at 6 neutral ones by a mean 0.04 eV (6%) and at most 0.15, at a deep defect in silicon. A cutoff of 600 eV with harder PAW files for the light elements moved 20 shifts by a mean 0.01 eV (0.7%). Like atoms' core levels in the perfect cells differ by up to 0.04 eV, and mostly by under 0.01, so a shift of under 0.1 eV means little. Searching 61 defects again, with three times the random moves, found a lower state at 7 of their 183 stable charges (4%).", "lines": [{"line": "Ga 2p", "atom": "Ga1", "which": "the defect's own Ga", "neighbours_in_r²SCAN": "3 C at 1.94 Å and 1 O at 2.30 Å", "Bader_charge_in_r²SCAN_e": 1.27, "against": "the line of Ga_Si(-1) in the same crystal", "shift_eV": {"r²SCAN": 1.73, "HSE06": 1.75, "PBEsol": 1.62}, "agreement_between_methods": "The three methods agree on the sign. They span 0.13 eV, or 8% of their mean size.", "parts_in_r²SCAN_eV": {"initial_state": 1.62, "screening": 0.11}, "alignment_and_images_included_in_r²SCAN_eV": 0.67, "reference_sites_in_r²SCAN": [{"neighbours": "4 C at 2.00 to 2.01 Å", "Bader_charge_e": 1.25}]}, {"line": "O 1s", "atom": "O2", "which": "the defect's own O", "neighbours_in_r²SCAN": "3 Si at 1.91 Å and 1 Ga at 2.30 Å", "Bader_charge_in_r²SCAN_e": -1.65, "against": "the line of O_C(+2) in the same crystal", "shift_eV": {"r²SCAN": -0.55, "HSE06": -0.54, "PBEsol": -0.53}, "agreement_between_methods": "The three methods agree on the sign. They span 0.02 eV, or 4% of their mean size.", "parts_in_r²SCAN_eV": {"initial_state": -0.76, "screening": 0.21}, "alignment_and_images_included_in_r²SCAN_eV": -0.35, "reference_sites_in_r²SCAN": [{"neighbours": "4 Si at 2.00 to 2.02 Å", "Bader_charge_e": -1.67}]}, {"line": "C 1s", "atom": "C7", "which": "the C whose bonds the defect changes most, or one of several such, which is on or near a site of its own, 1.9 Å from the nearest part of the defect", "neighbours_in_r²SCAN": "3 Si at 1.85 to 1.88 Å and 1 Ga at 1.94 Å", "Bader_charge_in_r²SCAN_e": -2.51, "against": "the line of C on the same kind of site in the perfect crystal", "shift_eV": {"r²SCAN": 0.05, "HSE06": 0.04, "PBEsol": 0.07}, "shift_from_the_mean_line_of_all_its_sites_eV": {"r²SCAN": 0.08, "HSE06": 0.07, "PBEsol": 0.1}, "agreement_between_methods": "The three methods agree that it's within 0.1 eV of zero. They span 0.03 eV.", "parts_in_r²SCAN_eV": {"initial_state": 0.12, "screening": -0.07}, "alignment_and_images_included_in_r²SCAN_eV": 0.31, "reference_sites_in_r²SCAN": [{"share": 0.5, "neighbours": "4 Si at 1.88 to 1.90 Å", "Bader_charge_e": -2.77, "shift_from_the_mean_eV": -0.03}, {"is_this_atom's": true, "share": 0.5, "neighbours": "4 Si at 1.89 Å", "Bader_charge_e": -2.77, "shift_from_the_mean_eV": 0.03}]}], "structure_in_r²SCAN": {"shape": "One Ga lies on a 4-fold site of Si, with 3 C at 1.94 Å and 1 O at 2.30 Å. One O lies on a 4-fold site of C, with 3 Si at 1.91 Å and 1 Ga at 2.30 Å. Those two atoms are 2.30 Å apart. The site of Si that holds Ga is of kind 2 of 2, which has 4 C at 1.89 to 1.90 Å in the perfect crystal. The site of C that holds O is of kind 1 of 2, which has 4 Si at 1.88 to 1.90 Å in the perfect crystal.", "largest_force_eV_per_Å": 0.02, "triplet_above_the_closed_shell_at_this_structure_and_k_point_eV": 2.81, "nearest_and_most_shifted_atoms": {"columns": "atom, x, y and z (Å from the defect's middle), Bader charge (e), and initial-state shift (eV; C 1s, Ga 2p, O 1s and Si 2p) from its own site in the perfect crystal, or for one of the defect's own atoms from its reference", "rows": ["Ga1 -0.001 0.000 -1.148 +1.27 +1.62", "O2 0.002 0.001 1.148 -1.65 -0.76", "Si3 0.001 1.849 1.614 +2.81 +1.43", "Si4 1.602 -0.924 1.614 +2.81 +1.43", "Si5 -1.602 -0.926 1.613 +2.81 +1.42", "C6 0.001 1.885 -1.608 -2.51 +0.11", "C7 1.633 -0.941 -1.607 -2.51 +0.12", "C8 -1.635 -0.945 -1.608 -2.51 +0.12", "C9 0.001 1.769 3.459 -2.77 +0.56", "C10 1.533 -0.884 3.460 -2.77 +0.56", "C11 -1.532 -0.884 3.459 -2.77 +0.55", "Si12 1.556 -0.897 -3.485 +2.78 +0.22", "Si13 -0.001 1.798 -3.485 +2.78 +0.21", "Si14 -1.559 -0.900 -3.487 +2.78 +0.22", "C15 1.531 2.636 0.937 -2.76 +0.63", "C16 3.050 0.006 0.939 -2.76 +0.63", "C17 -3.047 0.005 0.937 -2.76 +0.63", "C18 -1.529 2.638 0.937 -2.76 +0.64", "C19 1.522 -2.644 0.938 -2.76 +0.64"]}, "references": {"Ga_Si(-1)": "One Ga lies on a 4-fold site of Si, with 4 C at 2.00 to 2.01 Å. The site of Si that holds Ga is of kind 2 of 2, which has 4 C at 1.89 to 1.90 Å in the perfect crystal.", "O_C(+2)": "One O lies on a 4-fold site of C, with 4 Si at 2.00 to 2.02 Å. The site of C that holds O is of kind 1 of 2, which has 4 Si at 1.88 to 1.90 Å in the perfect crystal."}, "primitive_cell_Å": ["3.0779 0.0000 0.0000", "-1.5390 2.6655 0.0000", "0.0000 0.0000 10.0772"], "supercell_matrix": [[0, 4, 0], [2, -1, -1], [-5, -2, 0]], "nearest_image_Å": 12.3}, "run_times": ["r²SCAN relaxation in VASP, with core levels and a triplet's single point, 3 runs (160 atoms): 367 to 630 s each on 16 vCPUs (AMD EPYC, Intel Xeon).", "r²SCAN relaxation of the perfect cell in VASP, with core levels (160 atoms): 178 s on 16 vCPUs (AMD EPYC).", "r²SCAN single point in VASP, and its Bader charges in critic2, 4 runs (160 atoms): 277 to 429 s each on 16 vCPUs (AMD EPYC).", "r²SCAN single points without a core hole and with each, in VASP, from a semilocal warm-up, 4 runs (160 atoms): 241 to 908 s each on 16 vCPUs (AMD EPYC, Intel Xeon).", "HSE06 single point without a core hole, in VASP, from a semilocal warm-up, 4 runs (160 atoms): 517 to 788 s each on 16 vCPUs (AMD EPYC, Intel Xeon).", "HSE06 single point with a core hole, in VASP, from a semilocal warm-up, 7 runs (160 atoms): 405 to 906 s each on 16 vCPUs (AMD EPYC, Intel Xeon).", "PBEsol single points without a core hole and with each, in VASP, from a semilocal warm-up, 4 runs (160 atoms): 139 to 388 s each on 16 vCPUs (AMD EPYC, Intel Xeon).", "PBEsol single point without a core hole, in VASP, from a semilocal warm-up (160 atoms): 79 s on 16 vCPUs (AMD EPYC)."]}